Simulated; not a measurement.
{"formula": "Y3InC", "space_group": "Pm-3m", "property": "Seebeck coefficient against doping and temperature", "of": {"carriers": "electrons"}, "method": {"name": "Boltzmann equation at a constant relaxation time, on r²SCAN's bands with spin–orbit coupling", "program": "The DFT code and BoltzTraP2 26.3.1", "known_error": "In our tests on six undoped semimetals at 300 K, it had the wrong sign in four, and missed the measured coefficients by 9 to 177 μV/K. In later tests with the DFT code on ScAs and WSi₂, whose bands overlap by over 1 eV, it had the right signs, and missed their small coefficients by up to 7 μV/K. Our only test on a doped crystal whose bands overlap by over 0.1 eV in r²SCAN was Cu₃SbSe₄, which is really a semiconductor, and there it missed measured coefficients by up to 340 μV/K."}, "notes": ["BoltzTraP2 interpolated the bands from 126 k-points that symmetry leaves distinct, and misses further points near the edges by about 1 meV.", "Each mass is that of one parabolic band with as many electrons and the same conductivity or Seebeck coefficient. Those are of the electrons alone, and count the undoped crystal's own among them.", "While one sign of carrier conducts, the coefficient depends on how the relaxation time changes with energy, and not on its length. The second set of values has scattering in proportion to the density of states, which in doped crystals missed measurements by more, nearly always falling short, and sometimes had the wrong sign. Among undoped semimetals it had the measured sign in CoSi, NbP, NbAs, TaAs and ScAs, but on r²SCAN's bands not in Fe₂VAl.", "Doping only moves the Fermi level in the static crystal's bands, which is crude at 10²¹ per cm³. Phonon drag and polarons are left out, and whether the crystal can be so doped or so heated isn't calculated."], "caution": "Some of these results are doubtful; see the notes after them.", "structure": {"cell": {"a": 4.919}, "sites": [["Y", "3c", 0, 0.5, 0.5], ["In", "1a", 0, 0, 0], ["C", "1b", 0.5, 0.5, 0.5]], "relaxed_in": "r²SCAN", "starting_structure": "a calculated one from the Materials Project"}, "values": {"net_doping_per_cm3": [1e+18, 1e+19, 1e+20, 1e+21], "seebeck_coefficient_microvolt_per_K": {"300 K": [-41, -44, -56, -36], "600 K": [-31, -34, -57, -68], "900 K": [-22, -24, -44, -91]}, "seebeck_coefficient_with_scattering_by_density_of_states_microvolt_per_K": {"300 K": [14, 13, 1, -14], "600 K": [2, 1, -3, -26], "900 K": [-13, -13, -15, -33]}, "conductivity_over_relaxation_time_1e18_per_ohm_m_s": {"300 K": [9.3, 9.5, 12, 35], "600 K": [12, 12, 14, 35], "900 K": [17, 17, 18, 35]}, "undoped_seebeck_coefficient_microvolt_per_K": {"300 K": -41, "600 K": -30, "900 K": -22}, "undoped_seebeck_coefficient_with_scattering_by_density_of_states_microvolt_per_K": {"300 K": 14, "600 K": 2, "900 K": -13}, "undoped_conductivity_over_relaxation_time_1e18_per_ohm_m_s": {"300 K": 9.3, "600 K": 12, "900 K": 17}, "undoped_carriers_of_each_sign_per_cm3": {"300 K": 6.5e+19, "600 K": 1.2e+20, "900 K": 2.2e+20}, "fermi_level_above_the_conduction_band_bottom_eV": {"300 K": [0.07, 0.08, 0.11, 0.28], "600 K": [0.06, 0.06, 0.09, 0.27], "900 K": [0.06, 0.06, 0.09, 0.26]}, "conductivity_mass_in_electron_masses": {"300 K": [0.33, 0.34, 0.4, 0.8], "600 K": [0.49, 0.49, 0.52, 0.81], "900 K": [0.63, 0.63, 0.65, 0.84]}, "seebeck_mass_in_electron_masses": {"300 K": [0.86, 0.87, 0.93, 1.2], "600 K": [0.96, 0.97, 0.99, 1.2], "900 K": [1.1, 1.1, 1.1, 1.3]}, "highest_power_factor_over_relaxation_time_1e10_W_per_m_K2_s": {"300 K": 4.5, "600 K": 16, "900 K": 29}, "doping_at_that_power_factor_per_cm3": {"300 K": 9e+20, "600 K": 1e+21, "900 K": 1e+21}, "seebeck_coefficient_at_that_power_factor_microvolt_per_K": {"300 K": -37, "600 K": -68, "900 K": -91}, "overlap_of_these_bands_eV": 0.17}, "ground_state": {"method": "r²SCAN", "program": "dft", "energy_above_hull_meV_per_atom": 0, "magnetic_order": "none"}, "notes_on_the_results": {"notes": ["The undoped crystal's own electrons and holes change the coefficient by 10 μV/K or more up to 10²⁰ per cm³ at 300 K, up to 10²⁰ at 600 K and up to 10²¹ at 900 K, and the second set's often at heavier doping and lower temperature too. Those values hang on the overlap, and on giving electrons and holes the same relaxation time. r²SCAN can close a real gap. HSE06 gives these bands no gap.", "The bands have an overlap of 0.17 eV, against an overlap of 0.19 eV without spin–orbit coupling. A narrow gap or an overlap can change much with the method, and these results with it.", "Within 0.3 eV of their bottom, the conduction bands have minima at a point near k = (0.18, 0, 0) (6 valleys). Here k is in the reciprocal axes of the conventional cell. Valleys with a barrier of under 15 meV between them count as one.", "If the real crystal has a gap, even HSE06 may leave it too narrow or closed, since the structure was relaxed without one, which can move the bonds that set it.", "The undoped values hang on the overlap, and the coefficient above all on the assumption that electrons and holes have the same relaxation time. At 300 and 600 K the two sets disagree even in its sign, so the bands alone don't settle it.", "The highest power factor is sought among the dopings of 10¹⁷ to 10²¹ per cm³ that give the coefficient the carriers' own sign, and leave the Fermi level within 0.5 eV of the overlap. At 600 and 900 K it is still rising at one of those limits. At 300, 600 and 900 K its coefficient is under 100 μV/K in size, so the carriers' own conduction of heat would leave a poor thermoelectric.", "The remaining notes are on the crystal's structure and ground state.", "The ground state's bands, in r²SCAN, touch or overlap only slightly, and that functional can close a real gap."]}, "run_times": {"this_property": ["r²SCAN+SOC single point with band energies (5 atoms, 500 k-points, bands at 28 k-points): 14 s on 4 vCPUs (AMD EPYC).", "r²SCAN+SOC single point with band energies, 3 runs (5 atoms, 500 k-points): from 6 s (bands at 46 k-points) to 8 s (bands at 30 k-points) on 16 vCPUs (AMD EPYC), summing to 22 s.", "BoltzTraP2, band interpolation and Boltzmann transport (5 atoms, 8 bands, 126 irreducible k-points): 11 s on 4 vCPUs (AMD EPYC).", "BoltzTraP2, band interpolation and search for valleys (5 atoms, 8 bands, 126 irreducible k-points): 10 s on 4 vCPUs (AMD EPYC).", "Together these used 8.2 vCPU-minutes."]}}